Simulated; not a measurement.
{"material": "amorphous Dy₀.₇Ga₀.₃O₀.₉₁N₀.₃₉ on GaN", "family": "amorphous insulators on GaN and silicon carbide", "design": {"channel": "GaN", "host": "Dy", "guest": "Ga", "share": 0.3, "nitrogen": 0.3}, "what": "one periodic stack of amorphous Dy₀.₇Ga₀.₃O₀.₉₁N₀.₃₉ and GaN(0001), with two interfaces", "formula": "Dy35Ga135H18N142O51", "method": "Quenched from the melt with the learned potential PET-MAD, and partly relaxed in r²SCAN (our DFT code) with the channel's inner planes held. The barriers use this stack's line-up, HSE06 edges for the channel, and dielectric-dependent PBE0 edges for the vibrating glass. The channel is two mirrored halves, whose backs are capped with hydrogen and face each other across a gap.", "check_against_measurements": {"summary": "Barriers for holes were compared with 18 photoemission values from three groups, mostly of simple oxides on GaN. A change of insulator within one group's values was 0.63 eV off, against 1.03 eV for predicting no change, but among the metal oxides alone it was hardly better than predicting no change. Barriers for electrons failed the same check (1.6 eV off, no better than no change), and oxynitrides, the interface's own dipole and the other properties are unchecked.", "properties": {"barrier for holes": {"bar": "missed, with an error in a change of 0.63 eV, where 0.5 was allowed and predicting no change gives 1.03", "least_change_taken_as_resolved": "0.65 eV"}}, "failed": {"barrier for electrons": "an error in a change of 1.63 eV, against a bar of 0.50 and 1.60 for predicting no change"}}, "known_limit": "Against 12 measured cases on GaN and SiC, ten of this method's conduction edges were within about 0.8 eV, as often high as low. MgO's was about 3 eV too low, and that of an oxide of Al and Ti 1.5 eV too high. So a change in the barrier for electrons between insulators was no better than predicting none. Where our DFT code holds a lanthanide's 4f shell in the core, it uses pslibrary's PAW files with an added f projector. That projector was set by agreement with VASP, so a repeat in VASP isn't wholly independent.", "caveats": ["The learned potential treated Dy as Y. DFT has Dy with its 4f shell in the core, so the edges leave out any 4f levels.", "By our own rule, a cell is partly crystallised if its cations' strongest Bragg peak is over half a perfect crystal's. Glassy ones have 0.15 to 0.4 of it, and some lie between.", "The hybrid's gaps of these glasses can miss those of real films by about 2 eV either way. Silica's is 9.9 eV against a measured 8.9 (Afanas'ev and Stesmans, 2000), and MgO's barriers on GaN are 2.3 eV for holes and 0.1 for electrons, against a measured 1.2 and 2.8 (Supardan and colleagues, 2019)."], "quench_ps": 13.8, "partly_crystallised": false, "strongest_bragg_peak_of_the_cations": 0.208, "barriers_ev": {"electrons": 1.236, "holes": -0.525}, "r2scan_gap_at_one_k_point_ev": 1.162, "largest_force_left_ev_angstrom": 0.13, "structure_from_learned_potential": {"lattice_angstrom": [[9.567, 5.524, 0.0], [-9.567, 5.524, 0.0], [0.0, 0.0, 48.183]], "sites_fractional": [["Ga", 0.993, 0.4975, 0.5719], ["Ga", 0.1712, 0.8332, 0.5836], ["Ga", 0.9987, 0.0101, 0.5856], ["Ga", 0.1695, 0.3423, 0.5865], ["Ga", 0.3439, 0.6705, 0.5827], ["Ga", 0.3226, 0.1588, 0.5831], ["Ga", 0.4932, 0.4857, 0.5865], ["Ga", 0.6664, 0.834, 0.5741], ["Ga", 0.5015, 0.0086, 0.585], ["Ga", 0.6621, 0.3325, 0.5816], ["Ga", 0.8359, 0.6795, 0.5841], ["Ga", 0.8314, 0.1695, 0.5826], ["N", 0.1687, 0.6639, 0.5696], ["N", 0.3335, 0.9966, 0.5691], ["N", 0.1627, 0.1736, 0.5699], ["N", 0.3365, 0.5018, 0.5699], ["N", 0.5015, 0.8409, 0.5691], ["N", 0.4929, 0.3252, 0.5688], ["N", 0.6617, 0.6624, 0.5699], ["N", 0.8322, 0.0033, 0.5683], ["N", 0.6666, 0.1679, 0.5688], ["N", 0.8298, 0.5079, 0.5689], ["N", 0.0055, 0.8416, 0.5708], ["N", 0.9988, 0.3324, 0.5683], ["Ga", 0.1698, 0.6694, 0.5277], ["Ga", 0.334, 0.0005, 0.5289], ["Ga", 0.1664, 0.1679, 0.5295], ["Ga", 0.3337, 0.4989, 0.5295], ["Ga", 0.4985, 0.835, 0.5278], ["Ga", 0.4979, 0.3319, 0.5288], ["Ga", 0.6651, 0.663, 0.5283], ["Ga", 0.8359, 0.0023, 0.5276], ["Ga", 0.6662, 0.1661, 0.5287], ["Ga", 0.8296, 0.5008, 0.5274], ["Ga", 0.0013, 0.8355, 0.5296], ["Ga", 0.0009, 0.3301, 0.5275], ["N", 0.0, 0.5, 0.5151], ["N", 0.1667, 0.8333, 0.5151], ["N", 0.0, 0.0, 0.5151], ["N", 0.1667, 0.3333, 0.5151], ["N", 0.3333, 0.6667, 0.5151], ["N", 0.3333, 0.1667, 0.5151], ["N", 0.5, 0.5, 0.5151], ["N", 0.6667, 0.8333, 0.5151], ["N", 0.5, 0.0, 0.5151], ["N", 0.6667, 0.3333, 0.5151], ["N", 0.8333, 0.6667, 0.5151], ["N", 0.8333, 0.1667, 0.5151], ["Ga", 0.0, 0.5, 0.4745], ["Ga", 0.1667, 0.8333, 0.4745], ["Ga", 0.0, 0.0, 0.4745], ["Ga", 0.1667, 0.3333, 0.4745], ["Ga", 0.3333, 0.6667, 0.4745], ["Ga", 0.3333, 0.1667, 0.4745], ["Ga", 0.5, 0.5, 0.4745], ["Ga", 0.6667, 0.8333, 0.4745], ["Ga", 0.5, 0.0, 0.4745], ["Ga", 0.6667, 0.3333, 0.4745], ["Ga", 0.8333, 0.6667, 0.4745], ["Ga", 0.8333, 0.1667, 0.4745], ["N", 0.1667, 0.6667, 0.4612], ["N", 0.3333, 1.0, 0.4612], ["N", 0.1667, 0.1667, 0.4612], ["N", 0.3333, 0.5, 0.4612], ["N", 0.5, 0.8333, 0.4612], ["N", 0.5, 0.3333, 0.4612], ["N", 0.6667, 0.6667, 0.4612], ["N", 0.8333, 1.0, 0.4612], ["N", 0.6667, 0.1667, 0.4612], ["N", 0.8333, 0.5, 0.4612], ["N", 0.0, 0.8333, 0.4612], ["N", 1.0, 0.3333, 0.4612], ["Ga", 0.1667, 0.6667, 0.4206], ["Ga", 0.3333, 1.0, 0.4206], ["Ga", 0.1667, 0.1667, 0.4206], ["Ga", 0.3333, 0.5, 0.4206], ["Ga", 0.5, 0.8333, 0.4206], ["Ga", 0.5, 0.3333, 0.4206], ["Ga", 0.6667, 0.6667, 0.4206], ["Ga", 0.8333, 1.0, 0.4206], ["Ga", 0.6667, 0.1667, 0.4206], ["Ga", 0.8333, 0.5, 0.4206], ["Ga", 0.0, 0.8333, 0.4206], ["Ga", 1.0, 0.3333, 0.4206], ["N", 0.0, 0.5, 0.4073], ["N", 0.1667, 0.8333, 0.4073], ["N", 0.0, 0.0, 0.4073], ["N", 0.1667, 0.3333, 0.4073], ["N", 0.3333, 0.6667, 0.4073], ["N", 0.3333, 0.1667, 0.4073], ["N", 0.5, 0.5, 0.4073], ["N", 0.6667, 0.8333, 0.4073], ["N", 0.5, 0.0, 0.4073], ["N", 0.6667, 0.3333, 0.4073], ["N", 0.8333, 0.6667, 0.4073], ["N", 0.8333, 0.1667, 0.4073], ["Ga", 0.0, 0.5, 0.3667], ["Ga", 0.1667, 0.8333, 0.3667], ["Ga", 0.0, 0.0, 0.3667], ["Ga", 0.1667, 0.3333, 0.3667], ["Ga", 0.3333, 0.6667, 0.3667], ["Ga", 0.3333, 0.1667, 0.3667], ["Ga", 0.5, 0.5, 0.3667], ["Ga", 0.6667, 0.8333, 0.3667], ["Ga", 0.5, 0.0, 0.3667], ["Ga", 0.6667, 0.3333, 0.3667], ["Ga", 0.8333, 0.6667, 0.3667], ["Ga", 0.8333, 0.1667, 0.3667], ["N", 0.1667, 0.6667, 0.3534], ["N", 0.3333, 1.0, 0.3534], ["N", 0.1667, 0.1667, 0.3534], ["N", 0.3333, 0.5, 0.3534], ["N", 0.5, 0.8333, 0.3534], ["N", 0.5, 0.3333, 0.3534], ["N", 0.6667, 0.6667, 0.3534], ["N", 0.8333, 1.0, 0.3534], ["N", 0.6667, 0.1667, 0.3534], ["N", 0.8333, 0.5, 0.3534], ["N", 0.0, 0.8333, 0.3534], ["N", 1.0, 0.3333, 0.3534], ["H", 0.3333, 1.0, 0.3323], ["H", 0.1667, 0.1667, 0.3323], ["H", 0.3333, 0.5, 0.3323], ["H", 0.5, 0.8333, 0.3323], ["H", 0.6667, 0.6667, 0.3323], ["H", 0.6667, 0.1667, 0.3323], ["H", 0.8333, 0.5, 0.3323], ["H", 0.0, 0.8333, 0.3323], ["H", 1.0, 0.3333, 0.3323], ["Ga", 0.9966, 0.4941, 0.0015], ["Ga", 0.1667, 0.8305, 0.0004], ["Ga", 0.0045, 0.002, 0.9992], ["Ga", 0.1638, 0.328, 0.9985], ["Ga", 0.3273, 0.659, 0.9984], ["Ga", 0.3351, 0.1632, 0.001], ["Ga", 0.497, 0.4999, 0.9998], ["Ga", 0.6677, 0.8306, 0.9997], ["Ga", 0.5007, 0.9938, 0.9986], ["Ga", 0.6663, 0.333, 0.0077], ["Ga", 0.8309, 0.6644, 0.9962], ["Ga", 0.8314, 0.1631, 0.0025], ["N", 0.1641, 0.6628, 0.0134], ["N", 0.3365, 0.9959, 0.0132], ["N", 0.1687, 0.1647, 0.0133], ["N", 0.3292, 0.4949, 0.0135], ["N", 0.4993, 0.829, 0.0123], ["N", 0.499, 0.3335, 0.0135], ["N", 0.6665, 0.6641, 0.0126], ["N", 0.8344, 0.9966, 0.0131], ["N", 0.6616, 0.1622, 0.0137], ["N", 0.8316, 0.5018, 0.0138], ["N", 0.9986, 0.8313, 0.0121], ["N", 0.9988, 0.3286, 0.0142], ["Ga", 0.1674, 0.6667, 0.0538], ["Ga", 0.3339, 0.999, 0.0538], ["Ga", 0.1662, 0.1666, 0.0538], ["Ga", 0.3324, 0.4995, 0.0536], ["Ga", 0.4996, 0.8321, 0.0533], ["Ga", 0.498, 0.3338, 0.0548], ["Ga", 0.6672, 0.6664, 0.0533], ["Ga", 0.8337, 0.9985, 0.0539], ["Ga", 0.6655, 0.1641, 0.055], ["Ga", 0.8352, 0.5031, 0.0547], ["Ga", 0.9996, 0.833, 0.0531], ["Ga", 0.0011, 0.3332, 0.0543], ["N", 0.0, 0.5, 0.0672], ["N", 0.1667, 0.8333, 0.0672], ["N", 0.0, 0.0, 0.0672], ["N", 0.1667, 0.3333, 0.0672], ["N", 0.3333, 0.6667, 0.0672], ["N", 0.3333, 0.1667, 0.0672], ["N", 0.5, 0.5, 0.0672], ["N", 0.6667, 0.8333, 0.0672], ["N", 0.5, 0.0, 0.0672], ["N", 0.6667, 0.3333, 0.0672], ["N", 0.8333, 0.6667, 0.0672], ["N", 0.8333, 0.1667, 0.0672], ["Ga", 0.0, 0.5, 0.1078], ["Ga", 0.1667, 0.8333, 0.1078], ["Ga", 0.0, 0.0, 0.1078], ["Ga", 0.1667, 0.3333, 0.1078], ["Ga", 0.3333, 0.6667, 0.1078], ["Ga", 0.3333, 0.1667, 0.1078], ["Ga", 0.5, 0.5, 0.1078], ["Ga", 0.6667, 0.8333, 0.1078], ["Ga", 0.5, 0.0, 0.1078], ["Ga", 0.6667, 0.3333, 0.1078], ["Ga", 0.8333, 0.6667, 0.1078], ["Ga", 0.8333, 0.1667, 0.1078], ["N", 0.1667, 0.6667, 0.1211], ["N", 0.3333, 1.0, 0.1211], ["N", 0.1667, 0.1667, 0.1211], ["N", 0.3333, 0.5, 0.1211], ["N", 0.5, 0.8333, 0.1211], ["N", 0.5, 0.3333, 0.1211], ["N", 0.6667, 0.6667, 0.1211], ["N", 0.8333, 1.0, 0.1211], ["N", 0.6667, 0.1667, 0.1211], ["N", 0.8333, 0.5, 0.1211], ["N", 0.0, 0.8333, 0.1211], ["N", 1.0, 0.3333, 0.1211], ["Ga", 0.1667, 0.6667, 0.1617], ["Ga", 0.3333, 1.0, 0.1617], ["Ga", 0.1667, 0.1667, 0.1617], ["Ga", 0.3333, 0.5, 0.1617], ["Ga", 0.5, 0.8333, 0.1617], ["Ga", 0.5, 0.3333, 0.1617], ["Ga", 0.6667, 0.6667, 0.1617], ["Ga", 0.8333, 1.0, 0.1617], ["Ga", 0.6667, 0.1667, 0.1617], ["Ga", 0.8333, 0.5, 0.1617], ["Ga", 0.0, 0.8333, 0.1617], ["Ga", 1.0, 0.3333, 0.1617], ["N", 0.0, 0.5, 0.175], ["N", 0.1667, 0.8333, 0.175], ["N", 0.0, 0.0, 0.175], ["N", 0.1667, 0.3333, 0.175], ["N", 0.3333, 0.6667, 0.175], ["N", 0.3333, 0.1667, 0.175], ["N", 0.5, 0.5, 0.175], ["N", 0.6667, 0.8333, 0.175], ["N", 0.5, 0.0, 0.175], ["N", 0.6667, 0.3333, 0.175], ["N", 0.8333, 0.6667, 0.175], ["N", 0.8333, 0.1667, 0.175], ["Ga", 0.0, 0.5, 0.2156], ["Ga", 0.1667, 0.8333, 0.2156], ["Ga", 0.0, 0.0, 0.2156], ["Ga", 0.1667, 0.3333, 0.2156], ["Ga", 0.3333, 0.6667, 0.2156], ["Ga", 0.3333, 0.1667, 0.2156], ["Ga", 0.5, 0.5, 0.2156], ["Ga", 0.6667, 0.8333, 0.2156], ["Ga", 0.5, 0.0, 0.2156], ["Ga", 0.6667, 0.3333, 0.2156], ["Ga", 0.8333, 0.6667, 0.2156], ["Ga", 0.8333, 0.1667, 0.2156], ["N", 0.1667, 0.6667, 0.2289], ["N", 0.3333, 1.0, 0.2289], ["N", 0.1667, 0.1667, 0.2289], ["N", 0.3333, 0.5, 0.2289], ["N", 0.5, 0.8333, 0.2289], ["N", 0.5, 0.3333, 0.2289], ["N", 0.6667, 0.6667, 0.2289], ["N", 0.8333, 1.0, 0.2289], ["N", 0.6667, 0.1667, 0.2289], ["N", 0.8333, 0.5, 0.2289], ["N", 0.0, 0.8333, 0.2289], ["N", 1.0, 0.3333, 0.2289], ["H", 0.3333, 1.0, 0.2501], ["H", 0.1667, 0.1667, 0.2501], ["H", 0.3333, 0.5, 0.2501], ["H", 0.5, 0.8333, 0.2501], ["H", 0.6667, 0.6667, 0.2501], ["H", 0.6667, 0.1667, 0.2501], ["H", 0.8333, 0.5, 0.2501], ["H", 0.0, 0.8333, 0.2501], ["H", 1.0, 0.3333, 0.2501], ["O", 0.6033, 0.6377, 0.668], ["N", 0.1597, 0.3188, 0.9592], ["N", 0.2006, 0.2035, 0.7373], ["N", 0.9623, 0.0124, 0.624], ["Ga", 0.8622, 0.8519, 0.947], ["O", 0.2891, 0.0082, 0.7731], ["Dy", 0.0776, 0.9095, 0.6414], ["Dy", 0.7568, 0.8541, 0.6512], ["O", 0.2492, 0.9699, 0.8354], ["O", 0.9675, 0.4756, 0.9643], ["O", 0.0397, 0.4919, 0.9121], ["O", 0.6772, 0.3385, 0.6187], ["O", 0.9814, 0.6203, 0.8384], ["O", 0.5546, 0.0996, 0.8034], ["Dy", 0.9765, 0.3183, 0.9381], ["O", 0.6843, 0.5213, 0.896], ["Dy", 0.375, 0.5327, 0.6485], ["Dy", 0.4742, 0.6181, 0.7663], ["N", 0.0711, 0.3987, 0.7212], ["O", 0.3276, 0.3726, 0.6824], ["O", 0.1603, 0.408, 0.8528], ["O", 0.9657, 0.1593, 0.6765], ["O", 0.3856, 0.9145, 0.7019], ["Dy", 0.7976, 0.4435, 0.8183], ["Ga", 0.4871, 0.7949, 0.945], ["O", 0.555, 0.0777, 0.7471], ["O", 0.2797, 0.0284, 0.9138], ["Dy", 0.8647, 0.6905, 0.8712], ["Dy", 0.0501, 0.4937, 0.7661], ["Ga", 0.6604, 0.3205, 0.7063], ["Ga", 0.3395, 0.9935, 0.9467], ["N", 0.2175, 0.6336, 0.6724], ["O", 0.6112, 0.927, 0.6686], ["Dy", 0.3507, 0.0857, 0.7291], ["O", 0.2634, 0.0928, 0.6186], ["O", 0.4839, 0.4932, 0.9616], ["Dy", 0.9922, 0.0244, 0.7651], ["N", 0.4107, 0.351, 0.8514], ["O", 0.3629, 0.6907, 0.621], ["Dy", 0.964, 0.4967, 0.6941], ["Ga", 0.5994, 0.4072, 0.8651], ["O", 0.0099, 0.0143, 0.9593], ["N", 0.833, 0.6745, 0.9566], ["O", 0.0077, 0.8945, 0.7334], ["N", 0.7037, 0.3131, 0.8586], ["O", 0.3742, 0.5407, 0.7255], ["O", 0.9162, 0.8138, 0.7874], ["O", 0.811, 0.1633, 0.9649], ["Dy", 0.5158, 0.8116, 0.8695], ["O", 0.5287, 0.7445, 0.9111], ["O", 0.1835, 0.8371, 0.9617], ["N", 0.2149, 0.4309, 0.7863], ["O", 0.5104, 0.0257, 0.6233], ["Dy", 0.2797, 0.5998, 0.8197], ["N", 0.7825, 0.1385, 0.9065], ["Dy", 0.0241, 0.6551, 0.9377], ["Ga", 0.9124, 0.2204, 0.7117], ["Dy", 0.7472, 0.1574, 0.7773], ["Dy", 0.0764, 0.5482, 0.8712], ["N", 0.6965, 0.5697, 0.8366], ["O", 0.8429, 0.1847, 0.6208], ["Ga", 0.3155, 0.4836, 0.9467], ["Dy", 0.0417, 0.0347, 0.6999], ["O", 0.3502, 0.1515, 0.9633], ["O", 0.4803, 0.8006, 0.747], ["O", 0.2877, 0.718, 0.8608], ["Dy", 0.279, 0.6913, 0.7164], ["Ga", 0.2705, 0.3456, 0.8754], ["Ga", 0.5121, 0.5032, 0.8223], ["N", 0.4813, 0.4441, 0.6243], ["O", 0.9075, 0.4887, 0.6511], ["N", 0.8013, 0.4591, 0.77], ["N", 0.5096, 0.6815, 0.8152], ["N", 0.2061, 0.7031, 0.79], ["O", 0.9225, 0.3371, 0.8018], ["N", 0.5016, 0.9768, 0.9556], ["O", 0.7209, 0.9415, 0.8543], ["O", 0.063, 0.7309, 0.8927], ["Dy", 0.2691, 0.9116, 0.8763], ["O", 0.22, 0.049, 0.6778], ["Dy", 0.3697, 0.2389, 0.6516], ["Ga", 0.2711, 0.3026, 0.7721], ["O", 0.4987, 0.9937, 0.8798], ["Dy", 0.3791, 0.1573, 0.8111], ["Dy", 0.1099, 0.5665, 0.6327], ["O", 0.7775, 0.5298, 0.703], ["Dy", 0.21, 0.1759, 0.9326], ["N", 0.5208, 0.3108, 0.7293], ["Dy", 0.7704, 0.8355, 0.8193], ["Dy", 0.8928, 0.0123, 0.8828], ["Dy", 0.8804, 0.6756, 0.7428], ["Dy", 0.6955, 0.1978, 0.6477], ["O", 0.1697, 0.7919, 0.6218], ["N", 0.4664, 0.3857, 0.7875], ["N", 0.1539, 0.3711, 0.6253], ["Dy", 0.6197, 0.6083, 0.9269], ["O", 0.9159, 0.8553, 0.6745], ["O", 0.8344, 0.7105, 0.622], ["Ga", 0.2205, 0.3614, 0.7156], ["N", 0.7673, 0.2436, 0.6954], ["Ga", 0.0068, 0.1938, 0.6374], ["Ga", 0.6708, 0.1594, 0.8786], ["Ga", 0.6783, 0.074, 0.9385], ["Dy", 0.6171, 0.9823, 0.7154], ["Dy", 0.094, 0.8095, 0.8083], ["O", 0.6485, 0.61, 0.747], ["O", 0.3477, 0.4175, 0.9116], ["Dy", 0.417, 0.9129, 0.7785], ["O", 0.1671, 0.1532, 0.7987], ["N", 0.8378, 0.0734, 0.7383], ["Dy", 0.3905, 0.8601, 0.6542], ["N", 0.3263, 0.6493, 0.9591], ["O", 0.6768, 0.8377, 0.9599], ["O", 0.833, 0.8299, 0.9087], ["O", 0.8598, 0.0527, 0.7992], ["O", 0.1137, 0.1831, 0.8912], ["Dy", 0.7094, 0.5149, 0.6454], ["Ga", 0.6132, 0.4124, 0.7619], ["Dy", 0.0564, 0.257, 0.8161], ["O", 0.9336, 0.8865, 0.8509], ["O", 0.0645, 0.644, 0.7309], ["O", 0.5725, 0.3065, 0.6707], ["Dy", 0.5467, 0.5103, 0.7061]]}, "structure_after_r2scan": {"lattice_angstrom": [[9.567, 5.524, 0.0], [-9.567, 5.524, 0.0], [0.0, 0.0, 48.183]], "sites_fractional": [["Ga", 0.9946, 0.4982, 0.5734], ["Ga", 0.1716, 0.8338, 0.5836], ["Ga", 0.9996, 0.0111, 0.5856], ["Ga", 0.1703, 0.3436, 0.5867], ["Ga", 0.3446, 0.6718, 0.5831], ["Ga", 0.3238, 0.16, 0.5832], ["Ga", 0.4942, 0.4872, 0.5868], ["Ga", 0.6672, 0.8346, 0.5748], ["Ga", 0.5021, 0.0098, 0.5853], ["Ga", 0.663, 0.334, 0.5821], ["Ga", 0.8368, 0.6806, 0.5843], ["Ga", 0.8317, 0.1698, 0.5827], ["N", 0.1698, 0.665, 0.5695], ["N", 0.3342, 0.9975, 0.5692], ["N", 0.1642, 0.1748, 0.5699], ["N", 0.3372, 0.5034, 0.57], ["N", 0.5025, 0.8421, 0.5693], ["N", 0.4941, 0.3262, 0.5689], ["N", 0.6631, 0.6637, 0.5697], ["N", 0.8327, 0.004, 0.5684], ["N", 0.6673, 0.1693, 0.569], ["N", 0.8317, 0.5089, 0.5691], ["N", 0.0062, 0.8425, 0.5706], ["N", 0.9991, 0.333, 0.5684], ["Ga", 0.1695, 0.669, 0.528], ["Ga", 0.3341, 0.0006, 0.5291], ["Ga", 0.1666, 0.1683, 0.5297], ["Ga", 0.3337, 0.4991, 0.5298], ["Ga", 0.4987, 0.8353, 0.5282], ["Ga", 0.498, 0.3319, 0.5291], ["Ga", 0.6652, 0.6632, 0.5286], ["Ga", 0.8358, 0.0024, 0.5279], ["Ga", 0.6662, 0.1663, 0.529], ["Ga", 0.8303, 0.501, 0.5279], ["Ga", 0.0014, 0.8356, 0.5298], ["Ga", 0.0009, 0.3307, 0.5279], ["N", 0.0, 0.5, 0.5151], ["N", 0.1667, 0.8333, 0.5151], ["N", 0.0, 0.0, 0.5151], ["N", 0.1667, 0.3333, 0.5151], ["N", 0.3333, 0.6667, 0.5151], ["N", 0.3333, 0.1667, 0.5151], ["N", 0.5, 0.5, 0.5151], ["N", 0.6667, 0.8333, 0.5151], ["N", 0.5, 0.0, 0.5151], ["N", 0.6667, 0.3333, 0.5151], ["N", 0.8333, 0.6667, 0.5151], ["N", 0.8333, 0.1667, 0.5151], ["Ga", 0.0, 0.5, 0.4745], ["Ga", 0.1667, 0.8333, 0.4745], ["Ga", 0.0, 0.0, 0.4745], ["Ga", 0.1667, 0.3333, 0.4745], ["Ga", 0.3333, 0.6667, 0.4745], ["Ga", 0.3333, 0.1667, 0.4745], ["Ga", 0.5, 0.5, 0.4745], ["Ga", 0.6667, 0.8333, 0.4745], ["Ga", 0.5, 0.0, 0.4745], ["Ga", 0.6667, 0.3333, 0.4745], ["Ga", 0.8333, 0.6667, 0.4745], ["Ga", 0.8333, 0.1667, 0.4745], ["N", 0.1667, 0.6667, 0.4612], ["N", 0.3333, 1.0, 0.4612], ["N", 0.1667, 0.1667, 0.4612], ["N", 0.3333, 0.5, 0.4612], ["N", 0.5, 0.8333, 0.4612], ["N", 0.5, 0.3333, 0.4612], ["N", 0.6667, 0.6667, 0.4612], ["N", 0.8333, 1.0, 0.4612], ["N", 0.6667, 0.1667, 0.4612], ["N", 0.8333, 0.5, 0.4612], ["N", 0.0, 0.8333, 0.4612], ["N", 1.0, 0.3333, 0.4612], ["Ga", 0.1667, 0.6667, 0.4206], ["Ga", 0.3333, 1.0, 0.4206], ["Ga", 0.1667, 0.1667, 0.4206], ["Ga", 0.3333, 0.5, 0.4206], ["Ga", 0.5, 0.8333, 0.4206], ["Ga", 0.5, 0.3333, 0.4206], ["Ga", 0.6667, 0.6667, 0.4206], ["Ga", 0.8333, 1.0, 0.4206], ["Ga", 0.6667, 0.1667, 0.4206], ["Ga", 0.8333, 0.5, 0.4206], ["Ga", 0.0, 0.8333, 0.4206], ["Ga", 1.0, 0.3333, 0.4206], ["N", 0.0, 0.5, 0.4073], ["N", 0.1667, 0.8333, 0.4073], ["N", 0.0, 0.0, 0.4073], ["N", 0.1667, 0.3333, 0.4073], ["N", 0.3333, 0.6667, 0.4073], ["N", 0.3333, 0.1667, 0.4073], ["N", 0.5, 0.5, 0.4073], ["N", 0.6667, 0.8333, 0.4073], ["N", 0.5, 0.0, 0.4073], ["N", 0.6667, 0.3333, 0.4073], ["N", 0.8333, 0.6667, 0.4073], ["N", 0.8333, 0.1667, 0.4073], ["Ga", 0.0, 0.5, 0.3667], ["Ga", 0.1667, 0.8333, 0.3667], ["Ga", 0.0, 0.0, 0.3667], ["Ga", 0.1667, 0.3333, 0.3667], ["Ga", 0.3333, 0.6667, 0.3667], ["Ga", 0.3333, 0.1667, 0.3667], ["Ga", 0.5, 0.5, 0.3667], ["Ga", 0.6667, 0.8333, 0.3667], ["Ga", 0.5, 0.0, 0.3667], ["Ga", 0.6667, 0.3333, 0.3667], ["Ga", 0.8333, 0.6667, 0.3667], ["Ga", 0.8333, 0.1667, 0.3667], ["N", 0.1667, 0.6667, 0.3534], ["N", 0.3333, 1.0, 0.3534], ["N", 0.1667, 0.1667, 0.3534], ["N", 0.3333, 0.5, 0.3534], ["N", 0.5, 0.8333, 0.3534], ["N", 0.5, 0.3333, 0.3534], ["N", 0.6667, 0.6667, 0.3534], ["N", 0.8333, 1.0, 0.3534], ["N", 0.6667, 0.1667, 0.3534], ["N", 0.8333, 0.5, 0.3534], ["N", 0.0, 0.8333, 0.3534], ["N", 1.0, 0.3333, 0.3534], ["H", 0.3333, 1.0, 0.3323], ["H", 0.1667, 0.1667, 0.3323], ["H", 0.3333, 0.5, 0.3323], ["H", 0.5, 0.8333, 0.3323], ["H", 0.6667, 0.6667, 0.3323], ["H", 0.6667, 0.1667, 0.3323], ["H", 0.8333, 0.5, 0.3323], ["H", 0.0, 0.8333, 0.3323], ["H", 1.0, 0.3333, 0.3323], ["Ga", 0.9989, 0.4954, 0.0009], ["Ga", 0.1679, 0.831, 0.9998], ["Ga", 0.0065, 0.0036, 0.9989], ["Ga", 0.1655, 0.3297, 0.9981], ["Ga", 0.3299, 0.6606, 0.9978], ["Ga", 0.3361, 0.1641, 0.0007], ["Ga", 0.4988, 0.5005, 0.9996], ["Ga", 0.6693, 0.8312, 0.9996], ["Ga", 0.5018, 0.9949, 0.998], ["Ga", 0.6677, 0.3336, 0.0071], ["Ga", 0.8322, 0.6658, 0.9961], ["Ga", 0.833, 0.1647, 0.0013], ["N", 0.1662, 0.6641, 0.0131], ["N", 0.3375, 0.9965, 0.013], ["N", 0.1701, 0.1659, 0.0132], ["N", 0.3312, 0.4964, 0.0133], ["N", 0.5011, 0.8308, 0.0123], ["N", 0.5003, 0.3338, 0.0136], ["N", 0.6678, 0.6649, 0.0128], ["N", 0.8361, 0.9986, 0.0128], ["N", 0.6631, 0.1629, 0.0134], ["N", 0.8334, 0.5022, 0.0135], ["N", 0.0007, 0.8329, 0.0121], ["N", 0.9997, 0.3295, 0.0139], ["Ga", 0.1676, 0.6668, 0.0535], ["Ga", 0.334, 0.9989, 0.0535], ["Ga", 0.1663, 0.1668, 0.0535], ["Ga", 0.3324, 0.4996, 0.0533], ["Ga", 0.4997, 0.8324, 0.0531], ["Ga", 0.4982, 0.3339, 0.0546], ["Ga", 0.6673, 0.6665, 0.0532], ["Ga", 0.834, 0.9991, 0.0536], ["Ga", 0.6656, 0.164, 0.0546], ["Ga", 0.8354, 0.5032, 0.0543], ["Ga", 0.9999, 0.8333, 0.0529], ["Ga", 0.0011, 0.3332, 0.0539], ["N", 0.0, 0.5, 0.0672], ["N", 0.1667, 0.8333, 0.0672], ["N", 0.0, 0.0, 0.0672], ["N", 0.1667, 0.3333, 0.0672], ["N", 0.3333, 0.6667, 0.0672], ["N", 0.3333, 0.1667, 0.0672], ["N", 0.5, 0.5, 0.0672], ["N", 0.6667, 0.8333, 0.0672], ["N", 0.5, 0.0, 0.0672], ["N", 0.6667, 0.3333, 0.0672], ["N", 0.8333, 0.6667, 0.0672], ["N", 0.8333, 0.1667, 0.0672], ["Ga", 0.0, 0.5, 0.1078], ["Ga", 0.1667, 0.8333, 0.1078], ["Ga", 0.0, 0.0, 0.1078], ["Ga", 0.1667, 0.3333, 0.1078], ["Ga", 0.3333, 0.6667, 0.1078], ["Ga", 0.3333, 0.1667, 0.1078], ["Ga", 0.5, 0.5, 0.1078], ["Ga", 0.6667, 0.8333, 0.1078], ["Ga", 0.5, 0.0, 0.1078], ["Ga", 0.6667, 0.3333, 0.1078], ["Ga", 0.8333, 0.6667, 0.1078], ["Ga", 0.8333, 0.1667, 0.1078], ["N", 0.1667, 0.6667, 0.1211], ["N", 0.3333, 1.0, 0.1211], ["N", 0.1667, 0.1667, 0.1211], ["N", 0.3333, 0.5, 0.1211], ["N", 0.5, 0.8333, 0.1211], ["N", 0.5, 0.3333, 0.1211], ["N", 0.6667, 0.6667, 0.1211], ["N", 0.8333, 1.0, 0.1211], ["N", 0.6667, 0.1667, 0.1211], ["N", 0.8333, 0.5, 0.1211], ["N", 0.0, 0.8333, 0.1211], ["N", 1.0, 0.3333, 0.1211], ["Ga", 0.1667, 0.6667, 0.1617], ["Ga", 0.3333, 1.0, 0.1617], ["Ga", 0.1667, 0.1667, 0.1617], ["Ga", 0.3333, 0.5, 0.1617], ["Ga", 0.5, 0.8333, 0.1617], ["Ga", 0.5, 0.3333, 0.1617], ["Ga", 0.6667, 0.6667, 0.1617], ["Ga", 0.8333, 1.0, 0.1617], ["Ga", 0.6667, 0.1667, 0.1617], ["Ga", 0.8333, 0.5, 0.1617], ["Ga", 0.0, 0.8333, 0.1617], ["Ga", 1.0, 0.3333, 0.1617], ["N", 0.0, 0.5, 0.175], ["N", 0.1667, 0.8333, 0.175], ["N", 0.0, 0.0, 0.175], ["N", 0.1667, 0.3333, 0.175], ["N", 0.3333, 0.6667, 0.175], ["N", 0.3333, 0.1667, 0.175], ["N", 0.5, 0.5, 0.175], ["N", 0.6667, 0.8333, 0.175], ["N", 0.5, 0.0, 0.175], ["N", 0.6667, 0.3333, 0.175], ["N", 0.8333, 0.6667, 0.175], ["N", 0.8333, 0.1667, 0.175], ["Ga", 0.0, 0.5, 0.2156], ["Ga", 0.1667, 0.8333, 0.2156], ["Ga", 0.0, 0.0, 0.2156], ["Ga", 0.1667, 0.3333, 0.2156], ["Ga", 0.3333, 0.6667, 0.2156], ["Ga", 0.3333, 0.1667, 0.2156], ["Ga", 0.5, 0.5, 0.2156], ["Ga", 0.6667, 0.8333, 0.2156], ["Ga", 0.5, 0.0, 0.2156], ["Ga", 0.6667, 0.3333, 0.2156], ["Ga", 0.8333, 0.6667, 0.2156], ["Ga", 0.8333, 0.1667, 0.2156], ["N", 0.1667, 0.6667, 0.2289], ["N", 0.3333, 1.0, 0.2289], ["N", 0.1667, 0.1667, 0.2289], ["N", 0.3333, 0.5, 0.2289], ["N", 0.5, 0.8333, 0.2289], ["N", 0.5, 0.3333, 0.2289], ["N", 0.6667, 0.6667, 0.2289], ["N", 0.8333, 1.0, 0.2289], ["N", 0.6667, 0.1667, 0.2289], ["N", 0.8333, 0.5, 0.2289], ["N", 0.0, 0.8333, 0.2289], ["N", 1.0, 0.3333, 0.2289], ["H", 0.3333, 1.0, 0.2501], ["H", 0.1667, 0.1667, 0.2501], ["H", 0.3333, 0.5, 0.2501], ["H", 0.5, 0.8333, 0.2501], ["H", 0.6667, 0.6667, 0.2501], ["H", 0.6667, 0.1667, 0.2501], ["H", 0.8333, 0.5, 0.2501], ["H", 0.0, 0.8333, 0.2501], ["H", 1.0, 0.3333, 0.2501], ["O", 0.6079, 0.6423, 0.6679], ["N", 0.1625, 0.3223, 0.959], ["N", 0.205, 0.2074, 0.7376], ["N", 0.9644, 0.0143, 0.6238], ["Ga", 0.8636, 0.8543, 0.947], ["O", 0.2937, 0.0101, 0.7746], ["Dy", 0.0822, 0.9149, 0.6417], ["Dy", 0.7624, 0.8606, 0.6524], ["O", 0.2538, 0.9779, 0.8354], ["O", 0.9755, 0.4809, 0.9637], ["O", 0.0257, 0.4912, 0.9105], ["O", 0.6792, 0.3428, 0.6191], ["O", 0.9872, 0.6329, 0.838], ["O", 0.56, 0.1036, 0.8035], ["Dy", 0.9804, 0.3233, 0.9367], ["O", 0.6907, 0.5279, 0.8955], ["Dy", 0.3807, 0.5391, 0.6491], ["Dy", 0.4781, 0.6229, 0.766], ["N", 0.0738, 0.402, 0.7209], ["O", 0.3299, 0.3762, 0.6823], ["O", 0.164, 0.4156, 0.853], ["O", 0.9625, 0.155, 0.6763], ["O", 0.3867, 0.9178, 0.7024], ["Dy", 0.804, 0.455, 0.818], ["Ga", 0.4949, 0.8008, 0.9449], ["O", 0.5556, 0.0828, 0.7475], ["O", 0.2816, 0.0324, 0.9136], ["Dy", 0.8709, 0.6989, 0.8704], ["Dy", 0.0538, 0.498, 0.7664], ["Ga", 0.6628, 0.3239, 0.7064], ["Ga", 0.3398, 0.9948, 0.9462], ["N", 0.2208, 0.6395, 0.6728], ["O", 0.6115, 0.9297, 0.669], ["Dy", 0.3562, 0.0889, 0.7304], ["O", 0.2675, 0.0973, 0.6187], ["O", 0.4879, 0.4919, 0.9615], ["Dy", 0.9934, 0.0313, 0.765], ["N", 0.4124, 0.3614, 0.8513], ["O", 0.3648, 0.6944, 0.6212], ["Dy", 0.9655, 0.4993, 0.6945], ["Ga", 0.6016, 0.4168, 0.8644], ["O", 0.0136, 0.0161, 0.9593], ["N", 0.8336, 0.6762, 0.9566], ["O", 0.01, 0.9002, 0.7334], ["N", 0.6899, 0.3102, 0.8557], ["O", 0.377, 0.5455, 0.7255], ["O", 0.9188, 0.8196, 0.7872], ["O", 0.8128, 0.1696, 0.9639], ["Dy", 0.5182, 0.8157, 0.8695], ["O", 0.5338, 0.7492, 0.9109], ["O", 0.1843, 0.8363, 0.9611], ["N", 0.2166, 0.4335, 0.7864], ["O", 0.5118, 0.0285, 0.6235], ["Dy", 0.2829, 0.6053, 0.8192], ["N", 0.7814, 0.1489, 0.9054], ["Dy", 0.0211, 0.6574, 0.9367], ["Ga", 0.9144, 0.2228, 0.7118], ["Dy", 0.7519, 0.1711, 0.7777], ["Dy", 0.0818, 0.5577, 0.8702], ["N", 0.6997, 0.579, 0.8365], ["O", 0.8415, 0.1834, 0.6208], ["Ga", 0.321, 0.4856, 0.9467], ["Dy", 0.052, 0.0422, 0.7], ["O", 0.3506, 0.1526, 0.9631], ["O", 0.4848, 0.8062, 0.7468], ["O", 0.2917, 0.7251, 0.8607], ["Dy", 0.2796, 0.6948, 0.7172], ["Ga", 0.2713, 0.3522, 0.8754], ["Ga", 0.5152, 0.5119, 0.8219], ["N", 0.4852, 0.4498, 0.6244], ["O", 0.9107, 0.4922, 0.6511], ["N", 0.8018, 0.4551, 0.7698], ["N", 0.5124, 0.6909, 0.8144], ["N", 0.2104, 0.7077, 0.7892], ["O", 0.9306, 0.3486, 0.803], ["N", 0.5038, 0.9809, 0.9554], ["O", 0.722, 0.9501, 0.8542], ["O", 0.0684, 0.7377, 0.8924], ["Dy", 0.2713, 0.9159, 0.8758], ["O", 0.2246, 0.0526, 0.6768], ["Dy", 0.3738, 0.2443, 0.6517], ["Ga", 0.2755, 0.306, 0.7726], ["O", 0.4982, 0.9951, 0.88], ["Dy", 0.3902, 0.1652, 0.812], ["Dy", 0.115, 0.5718, 0.6335], ["O", 0.7792, 0.5332, 0.7026], ["Dy", 0.212, 0.1794, 0.9321], ["N", 0.5229, 0.3143, 0.7292], ["Dy", 0.7741, 0.8461, 0.819], ["Dy", 0.8918, 0.0167, 0.8831], ["Dy", 0.8831, 0.6812, 0.7427], ["Dy", 0.6973, 0.2016, 0.6479], ["O", 0.1674, 0.7926, 0.6214], ["N", 0.4703, 0.3908, 0.7876], ["N", 0.1545, 0.3742, 0.6253], ["Dy", 0.6229, 0.6113, 0.9267], ["O", 0.9227, 0.8605, 0.6749], ["O", 0.8345, 0.7129, 0.6218], ["Ga", 0.2236, 0.3655, 0.7162], ["N", 0.7701, 0.2476, 0.6955], ["Ga", 0.0071, 0.1955, 0.6375], ["Ga", 0.6672, 0.1634, 0.8769], ["Ga", 0.6779, 0.0872, 0.9373], ["Dy", 0.6196, 0.9871, 0.716], ["Dy", 0.106, 0.825, 0.8063], ["O", 0.6514, 0.6125, 0.7467], ["O", 0.3524, 0.4221, 0.9117], ["Dy", 0.4254, 0.9166, 0.7789], ["O", 0.1705, 0.156, 0.7987], ["N", 0.8396, 0.0798, 0.7389], ["Dy", 0.3938, 0.8665, 0.6555], ["N", 0.3343, 0.6532, 0.9587], ["O", 0.6797, 0.8373, 0.9602], ["O", 0.8358, 0.8343, 0.9088], ["O", 0.8643, 0.0625, 0.7993], ["O", 0.1117, 0.1912, 0.8919], ["Dy", 0.7147, 0.5204, 0.6465], ["Ga", 0.6158, 0.4155, 0.7619], ["Dy", 0.0614, 0.2622, 0.8165], ["O", 0.9335, 0.8962, 0.8514], ["O", 0.0644, 0.647, 0.7309], ["O", 0.5753, 0.3097, 0.6707], ["Dy", 0.5479, 0.5124, 0.7062]]}, "definitions": "The barrier for holes is the channel's valence edge less the insulator's, and that for electrons is the insulator's conduction edge less the channel's. By our own rule, the glass's valence edge passes over one filled level for every 20 anions, which in oxides usually puts it 0.2 to 0.7 eV under the highest, and with nitrogen can put it further. Its conduction edge passes over up to as many empty levels that are spread over fewer than ten atoms.", "run_times": ["r²SCAN and HSE06 on the channel's crystal in our DFT code (4 atoms): 11 s on 16 vCPUs (Intel Xeon).", "melt, quench and vibrations of the glass with PET-MAD, 6 runs (106 atoms): 939 to 1,050 s each on 4 vCPUs (Intel Xeon).", "r²SCAN relaxation of the glass in our DFT code, 6 runs (106 atoms): 121 to 593 s each on 16 vCPUs (AMD EPYC, Intel Xeon).", "levels of the glass in our DFT code, once with HSE06 and twice with dielectric-dependent PBE0, 6 runs (106 atoms): 275 to 539 s each on 16 vCPUs (AMD EPYC).", "melt and quench of the insulator on the channel with PET-MAD, 10 runs (291 atoms): 633 to 2,112 s each on 16 vCPUs (AMD EPYC, Intel Xeon).", "r²SCAN relaxation of the stack in our DFT code, 10 runs (381 atoms): 438 to 1,362 s each on 16 vCPUs (AMD EPYC, Intel Xeon)."]}